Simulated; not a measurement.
{"formula": "CsNaTe", "space_group": "P4/nmm", "property": "relaxed structure and formation energy", "method": {"name": "r²SCAN+rVV10", "program": "dft", "known_error": "On compounds with a large volume per atom in our tests, it missed measured formation enthalpies by 0.06 eV per atom and volumes by 1.7% on average. Its competing phases and elements may have used any of our builds. Put on one zero, their energies agreed within 0.13 meV per atom in nine of ten, but about one magnetic run in fifty ended in another state."}, "notes": ["A learned potential took the relaxation's first steps, and DFT finished it. No distortion of lower symmetry was looked for, except any that an order of spins or orbitals brings, so the crystal may be unstable against one.", "The values with spin–orbit coupling rest on a further run, with no atom moved. All the others leave it out.", "The hull is built from a list of measured and predicted phases of these elements, in the same method. Most of those were relaxed by a learned potential and then loosely by DFT, which in a few left the potential's cell as it was.", "The formation energy is relative to bcc Cs, bcc Na and trigonal Te.", "The gap in r²SCAN+rVV10 is typically 20 to 30% too narrow, by our tests.", "With spin–orbit coupling a gap in r²SCAN+rVV10 is usually too narrow, so it needn't be nearer the real one than the gap without."], "caution": "Some of these results are doubtful; see the notes after them.", "structure": {"origin_choice": 2, "cell": {"a": 5.278, "c": 8.508}, "sites": [["Cs", "2c", 0.25, 0.25, 0.3449], ["Na", "2a", 0.75, 0.25, 0], ["Te", "2c", 0.25, 0.25, 0.7998]], "relaxed_in": "r²SCAN+rVV10", "before_relaxation": {"source": "a calculated one from the Materials Project", "space_group": "P4/nmm", "origin_choice": 2, "cell": {"a": 5.319, "c": 8.604}, "sites": [["Cs", "2c", 0.25, 0.25, 0.3443], ["Na", "2a", 0.75, 0.25, 0], ["Te", "2c", 0.25, 0.25, 0.8009]]}}, "values": {"formation_energy_eV_per_atom": -1.241, "energy_above_hull_meV_per_atom": 0, "cohesive_energy_eV_per_atom": 2.71, "band_gap_eV": 2.6, "gap_is_direct": false, "least_direct_gap_eV": 2.69, "density_g_per_cm3": 3.97, "volume_Å3_per_atom": 39.51, "magnetic_order": "none", "formation_energy_with_spin_orbit_eV_per_atom": -1.237, "band_gap_with_spin_orbit_eV": 2.35, "least_direct_gap_with_spin_orbit_eV": 2.46, "dimensions_of_bonding": 3, "is_polar": false, "nearest_neighbours_Å": {"Na–Te": 3.14, "Cs–Te": 3.87}, "neighbours": {"Cs": "5 Te (1 at 3.87 and 4 at 3.93 Å) and 4 Na at 3.95 Å [1 more Te at 4.64 Å]", "Na": "4 Te at 3.14 Å [NaTe₄ tetrahedron, angles 107 to 114°]", "Te": "4 Na at 3.14 Å and 5 Cs (1 at 3.87 and 4 at 3.93 Å)"}, "shortest_distances_of_other_pairs_Å": {"Na–Na": 3.73}, "lowest_mixture_of_other_formulas": [{"formula": "Cs2Na12Te7", "space_group": "P-6", "share_of_atoms": 0.583, "formation_energy_eV_per_atom": -1.143, "structure_is_from": "Alexandria"}, {"formula": "Cs2Te", "space_group": "Pnma", "share_of_atoms": 0.417, "formation_energy_eV_per_atom": -1.257, "structure_is_from": "the Materials Project"}], "energy_above_that_mixture_meV_per_atom": -51}, "notes_on_the_results": {"notes": ["Through its 4 Te, Na shares edges with 4 Na, and corners with 4 Na (Na–Te–Na 114°). That count leaves out Cs.", "Learned potentials relaxed some other structures of this formula and put them higher, and DFT didn't calculate them, so one may still be lower. The nearest is in space group Pnma, and is estimated to lie about 20 meV per atom higher.", "The relaxed crystal is itself among the listed phases, one from the Materials Project, and the Materials Project or the COD lists a sample in its space group.", "No moments survive from a start with parallel spins.", "The band gap is indirect, from Z to Γ. The least direct gap lies at Γ."]}, "run_times": {"relaxation_and_ground_state": ["r²SCAN+rVV10 single point, 2 runs (6 atoms, 36 k-points): 6 s and 9 s (spin-polarised) on 4 vCPUs (AMD EPYC).", "r²SCAN+rVV10 relaxation, 2 runs (6 atoms): 11 s (36 k-points, 5 steps) and 13 s (150 k-points, 2 steps) on 4 vCPUs (AMD EPYC).", "r²SCAN+rVV10 single point with band energies, 2 runs (6 atoms, 36 k-points): 8 s (bands at 12 k-points) and 15 s (bands at 46 k-points) on 4 vCPUs (AMD EPYC).", "r²SCAN+rVV10+SOC single point with band energies, 2 runs (6 atoms, 36 k-points): 6 s (bands at 12 k-points) and 6 s (with a search for the band edges over many further k-points) on 16 vCPUs (AMD EPYC).", "Together these used 7.3 vCPU-minutes."]}}